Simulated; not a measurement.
{"formula": "Ni2Ir", "space_group": "P-3m1", "property": "orbital make-up of the electronic states", "method": {"name": "r²SCAN, with Löwdin's projections of the states", "program": "our DFT code", "known_error": "In our tests on 61 crystals, our DFT code and VASP agreed within 0.05 eV on a centre and 1 point on a share nine times in ten, but another choice of orbitals often changes a share by 10 to 60% of itself, and typically moves a centre by 0.1 eV, or by 0.3 for an early metal's d and 0.7 for a metal's p."}, "notes": ["Our DFT code projects the states on free atoms' orbitals, made orthogonal by Löwdin's method, and our own script averages over energy, so counts and shares are approximate.", "A shell's centre is the mean energy of the middle 80% of its filled states, over all its element's atoms, and its marks are the means around their 10% and 90% points. Its count includes its share of the bonds, so a formally empty shell has one too.", "Energies are from the Fermi level, and states are counted down to −12 eV. A shell may have gaps between its marks, so its centre is a mean and needn't be a level. Weight in a distant band can pull a mark far out, and the centre too.", "Densities of states are of both spins, and are converged to about 5%, except beside narrow peaks and in dips. Those at the Fermi level are averaged over about 0.1 eV, so beside a steep edge they take in its tail.", "The rest of the states lies in shells that aren't named, such as most elements' outer s, or in no orbital, as between the atoms. Most metals' empty p shells aren't projected on, so their neighbours' counts and shares take in part of that weight.", "These states are calculated without spin–orbit coupling, which would split Ir 5d.", "The remaining notes are on the crystal's structure and ground state.", "r²SCAN can give a metal moments that are too large, or that the real one lacks, and can choose the wrong order."], "structure": {"cell": {"a": 2.615, "c": 6.168}, "sites": [["Ni", "2d", "1/3", "2/3", 0.342], ["Ir", "1a", 0, 0, 0]], "relaxed_in": "r²SCAN", "starting_structure": "a calculated one from the Alexandria database"}, "values": {"filled_shells": {"Ni 3d": {"electrons_per_atom": 8.7, "centre_eV": -2.25, "lower_mark_eV": -4.2, "upper_mark_eV": -0.7}, "Ir 5d": {"electrons_per_atom": 8.0, "centre_eV": -3.74, "lower_mark_eV": -6.6, "upper_mark_eV": -0.7}}, "states_at_the_fermi_level_per_eV_per_atom": 1.07, "mean_states_per_eV_per_atom_in_ranges_from_the_fermi_level": {"−1.5 to 0 eV": 1.63, "−0.3 to 0 eV": 1.24, "0 to 0.3 eV": 1.04, "0 to 1.5 eV": 0.73}, "shares_at_the_fermi_level_percent": {"Ni 3d": 67, "Ir 5d": 27, "the rest": 6}, "states_at_the_fermi_level_per_eV_per_atom_of_its_element": {"Ni 3d": 1.08, "Ir 5d": 0.87}}, "ground_state": {"method": "r²SCAN", "program": "our DFT code", "energy_above_hull_meV_per_atom": 65, "magnetic_order": "ferromagnetic"}, "notes_on_the_results": {"notes": ["Within 1.5 eV of the Fermi level the density of states, per eV and atom and averaged over about 0.1 eV, is highest (2.55) at −1.35 eV. Within 1.5 eV of the Fermi level it is lowest (0.33) at the upper end of that range.", "The remaining notes are on the crystal's structure and ground state.", "Another structure of this formula, one from Alexandria in space group Cmcm, lies 19 meV per atom below the crystal."]}, "run_times": {"this_property": ["Our DFT code, r²SCAN single point with density of states (3 atoms, 1,536 k-points, 9,251-point k-mesh for the density of states, spin-polarised): 1.8 min on 4 vCPUs (Intel Xeon).", "Our DFT code, r²SCAN single point with density of states (3 atoms, 4,761 k-points, 9,251-point k-mesh for the density of states, spin-polarised): 39 s on 16 vCPUs (Intel Xeon).", "Together these used 18 vCPU-minutes."]}}